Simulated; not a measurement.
{"formula": "SrSeO4", "space_group": "P2_1/c", "property": "relaxed structure and ground state", "method": {"name": "BLYP", "program": "dft", "in_general": "The crystal is relaxed with density functional theory in a plane-wave PAW code, using BLYP, a GGA functional, with spin. DFT starts from a learned potential's guess (PET-MAD or PET-OMat) where that lies near the starting structure, and from the starting structure too where the guess goes far. A few collinear magnetic orders are tried wherever a moment survives, and the relaxation keeps the starting symmetry unless such an order lowers it. All this is at 0 K, for perfectly ordered crystals, without zero-point energy, spin–orbit coupling, a Hubbard U or long-range dispersion forces."}, "structure": {"cell": {"a": 7.067, "b": 7.551, "c": 8.851, "beta": 126.58}, "sites": [["Sr", "4e", 0.1891, 0.1538, 0.2822], ["Se", "4e", 0.3049, 0.6615, 0.194], ["O", "4e", 0.1166, 0.6652, 0.6124], ["O", "4e", 0.1832, 0.5051, 0.2459], ["O", "4e", 0.3338, 0.602, 0.0259], ["O", "4e", 0.4188, 0.2116, 0.1242]], "relaxed_in": "BLYP", "starting_structure": "a measured one from the Crystallography Open Database", "before_relaxation": {"space_group": "P2_1/c", "cell": {"a": 6.874, "b": 7.34, "c": 8.656, "beta": 127.08}, "sites": [["Sr", "4e", 0.1779, 0.1577, 0.2792], ["Se", "4e", 0.3078, 0.6651, 0.1936], ["O", "4e", 0.1158, 0.6625, 0.6154], ["O", "4e", 0.1932, 0.5052, 0.2484], ["O", "4e", 0.3257, 0.6094, 0.0192], ["O", "4e", 0.412, 0.2167, 0.1248]]}}, "values": {"volume_Å3_per_atom": 15.8, "density_g_per_cm3": 4.04, "formation_energy_eV_per_atom": -1.672, "band_gap_eV": 3.43, "least_direct_gap_eV": 3.43, "magnetic_order": "none"}, "measured": ["Measured at an unlisted temperature: a = 6.874 Å, b = 7.340 Å, c = 8.656 Å and β = 127.08° (Effenberger and Pertlik, Zeitschrift für Kristallographie, 1986; COD 9014342). The relaxed volume is 8.8% larger. In the measured cell, the relaxed fractional coordinates put every atom within 0.08 Å of its measured place."], "notes_on_the_results": {"notes": ["Relaxed SrSeO₄: space group P2_1/c, 24 atoms in the primitive cell, 15.80 Å³ per atom, 4.04 g/cm³", "Neighbours: Sr has 9 O at 2.61 to 3.13 Å [1 more O at 3.53 Å]. Se has 4 O (1 at 1.67, 2 at 1.68 and 1 at 1.69 Å) [SeO₄ tetrahedron, angles 103 to 114°]. O1 has 1 Se at 1.69 Å and 3 Sr (1 at 2.72, 1 at 2.81 and 1 at 3.13 Å). O2 has 1 Se at 1.68 Å and 2 Sr at 2.67 and 2.73 Å. O3 has 1 Se at 1.68 Å and 2 Sr at 2.61 and 2.75 Å. O4 has 1 Se at 1.67 Å and 2 Sr at 2.64 and 2.74 Å. The shortest Sr–Se distance is 3.46 Å.", "Formation energy: −1.672 eV per atom, from fcc Sr (space group Fm-3m), trigonal Se (space group P3_121) and O₂ molecules.", "Magnetism: no moments survive from a start with parallel spins.", "Band gap (BLYP): 3.43 eV, direct, at Γ."]}, "run_times": {"this_calculation": ["The learned potential PET-MAD, first guess at the structure, which DFT may not use (24 atoms): 9 s on 4 vCPUs (Intel Xeon).", "BLYP single point (24 atoms, 36 k-points, spin-polarised): 19 s on 4 vCPUs (AMD EPYC).", "BLYP single point (24 atoms, 120 k-points): 7 s on 16 vCPUs (AMD EPYC).", "BLYP relaxation (24 atoms, 36 k-points, 7 steps): 8 s on 16 vCPUs (AMD EPYC).", "BLYP single point with band energies (24 atoms, 30 k-points, bands at 72 k-points): 11 s on 16 vCPUs (AMD EPYC).", "BLYP single point with band energies (24 atoms, 30 k-points, bands at 6 k-points): 9 s on 4 vCPUs (AMD EPYC).", "Together these used 9.4 vCPU-minutes."]}}